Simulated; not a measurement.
{"formula": "C6H11AlCl2O", "space_group": "P-1", "property": "band gap", "method": {"name": "HSE06, without phonons or spin–orbit coupling, but for the values that name the coupling", "program": "dft", "known_error": "In our tests on crystals of molecules or rare-gas atoms, HSE06's gap was 2 to 4.6 eV narrower than our G₀W₀'s and 3.8 narrower than one measured band gap, though 0.3 above one edge of absorption."}, "notes": ["Whether the gap is direct is left open, since the calculated cell is nearly 2 copies of a smaller one, whose bands it folds together."], "structure": {"cell": {"a": 6.497, "b": 8.473, "c": 8.672, "alpha": 100.66, "beta": 111.24, "gamma": 98.66}, "sites": [["Al", "2i", 0.1331, 0.1359, 0.1305], ["H", "2i", 0.0306, 0.6614, 0.4971], ["H", "2i", 0.0271, 0.7041, 0.2201], ["H", "2i", 0.107, 0.1773, 0.4822], ["H", "2i", 0.1629, 0.889, 0.3839], ["H", "2i", 0.1898, 0.0095, 0.7129], ["H", "2i", 0.3089, 0.5013, 0.7614], ["H", "2i", 0.3899, 0.4417, 0.5908], ["H", "2i", 0.3435, 0.6066, 0.1379], ["H", "2i", 0.3824, 0.332, 0.9934], ["H", "2i", 0.4797, 0.7906, 0.3009], ["H", "2i", 0.5191, 0.168, 0.9745], ["C", "2i", -0.0009, 0.8005, 0.3084], ["C", "2i", 0.0916, 0.2764, 0.5758], ["C", "2i", 0.1704, 0.1153, 0.7959], ["C", "2i", 0.3251, 0.3943, 0.6776], ["C", "2i", 0.4006, 0.2326, 0.9012], ["C", "2i", 0.4913, 0.308, 0.7845], ["O", "2i", 0.0836, 0.0466, 0.9103], ["Cl", "2i", 0.026, 0.3567, 0.1684], ["Cl", "2i", 0.4563, 0.1442, 0.3144]], "relaxed_in": "r²SCAN+rVV10", "starting_structure": "a measured one from the Crystallography Open Database"}, "values": {"band_gap_eV": 7.34, "gap_type": null, "least_direct_gap_eV": null, "band_gap_with_spin_orbit_eV": 7.34}, "ground_state": {"method": "r²SCAN+rVV10", "program": "dft", "energy_above_hull_meV_per_atom": 59, "band_gap_eV": 6.38, "magnetic_order": "none"}, "notes_on_the_results": {"notes": ["Spin–orbit coupling doesn't change the gap in r²SCAN on this structure, and so is taken not to change HSE06's."]}, "run_times": {"this_property": ["HSE06 single point with band energies (42 atoms, 18 k-points, bands at 7 k-points): 14 s on 16 vCPUs (AMD EPYC).", "r²SCAN single point, 2 runs (42 atoms): 9 s (36 k-points) and 9 s (96 k-points) on 16 vCPUs.", "r²SCAN single point with band energies, 2 runs (42 atoms, 36 k-points): 7 s (bands at 32 k-points) and 15 s (bands at 116 k-points) on 16 vCPUs (Intel Xeon).", "r²SCAN+SOC single point with band energies (42 atoms, 36 k-points, with a search for the band edges over many further k-points): 29 s on 16 vCPUs (Intel Xeon).", "Together these used 22 vCPU-minutes.", "Of these, the runs added for a study of the band edges with spin–orbit coupling (methods run: r²SCAN, r²SCAN+SOC) used 18 vCPU-minutes.", "A calculation may also rest on runs that weren't added for it."]}}